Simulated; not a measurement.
{"what": "Decomposition of AlBrI2 in the gas", "formula": "AlBrI2", "about": "The first step by which one uncharged molecule falls into two, in the gas, which competes with atomic layer deposition. Routes of several steps, chains of radicals, reactions between molecules and those on surfaces weren't searched, and any of them can be far faster. The molecule is a precursor, a co-reactant or a possible by-product of a cycle that deposits a conductor, and may never have been made. Formulas show which atoms are joined, and no multiple bonds.", "method": {"program": "Our DFT code, in Gaussian basis sets, with all electrons and scalar relativity (X2C), but for the values that are marked as in plane waves.", "search": "The learned potential OrbMol-v2 searched each species' shapes, conformers and spins. It also ranked the breaking of every bond outside a ring, and the usual eliminations, in which an atom or group moves through a ring of up to six to another that then leaves. It sought the saddles of up to six with low products. DFT followed the loss of each ligand from a metal, and what the potential found likeliest of the rest. Retro-ene steps, those that break two bonds of a ring, and most within one alkyl group weren't searched.", "structures": "The lowest few forms of each low spin, and the saddles, were relaxed in PBE0-D3(BJ), which also gave the harmonic vibrations. That used x2c-TZVPPall on C and H, and the energies' basis on other atoms.", "energies": "Single points on those structures, each with a search for lower electronic states, in x2c-TZVPPall (quadruple zeta from K on) with added diffuse functions, and with no counterpoise correction. Open shells are unrestricted, and so is a singlet where that lowers it. Each species has the spin that is lowest in ωB97M-V, which is the main method, and a saddle has the molecule's. ωB97M(2) is a double hybrid, which can fail badly for a partly filled d shell.", "CCSD(T)": "On restricted Hartree–Fock orbitals, in x2c-TZVPPall, plus MP2's change on going to x2c-QZVPPall with added diffuse functions. Hf to Hg instead have cc-pwCVTZ-PP and cc-pwCVQZ-PP, with core potentials. The valence is correlated, with any shells just under it. It isn't extrapolated to a complete basis.", "ωB97M-V in PySCF": "A repeat in a second code, PySCF, on the same structures, in def2-TZVPPD, which has core potentials beyond Kr and otherwise no relativity.", "plane_waves": "Four functionals that are used on metals' surfaces are shown for comparison, and enter no rate. They are PAW single points on the same structures and spins, with 10 Å or more between periodic images, and cutoffs centred on 510 or 570 eV. RPBE has no dispersion, and optB88-vdW is close kin to rev-vdW-DF2, so their agreement shows little.", "thermal_terms": "An ideal gas of rigid rotors with unscaled harmonic vibrations, in one conformer. The entropy of modes under about 100 cm⁻¹ is damped by Grimme's formula. All the methods share these terms, and the spin–orbit shift.", "charges_and_bond_orders": "Intrinsic charges come from our DFT code's own form of intrinsic atomic orbitals, and bond orders are Wiberg–Mayer indices in similar orbitals.", "rates": "A channel with a saddle has transition-state theory's rate, with no tunnelling. One without is a rough ceiling, as no path was calculated: the equilibrium constant, times the rate at which its products would rejoin at every collision of hard spheres 5 Å across. That ceiling and kT/h cap every channel. A barrier to rejoining, a change of spin or the need to line up can make the real rate lower by powers of ten. Each is then slowed to 100 Pa of N2 by Lindemann and Hinshelwood's formula, with strong collisions and harmonic states. They're forward rates alone, and an error of 10 kJ/mol changes one 8-fold at 300 °C. The shared entropies' error can be tenfold too, and isn't in the spread."}, "check_against_measurements": "On 36 measured main-group bond enthalpies (nearly all to H, halogens or alkyls, and none of them to Ga or In), ωB97M-V is off by a mean of 10 kJ/mol (3.1%), and passes the marks that were set beforehand. Those had too few cases like this molecule's fastest channel to check it. Against 5 measured rates of silanes' and aluminium alkyls' eliminations at high pressure, the rates were off by a mean factor of 18.1 in ωB97M-V, 19.8 in PBE0-D3(BJ) and 86.0 in r²SCAN-D4. As free-energy barriers, in ωB97M-V, 8 differences between them of over 0.2 eV (0.68 on average) were 29% off, and 100% had the right sign. So ωB97M-V missed our pass mark (tenfold, with differences under 50% off and 85% right in sign). No transition metal's rate was checked, nor the slowing at low pressure.", "searched": {"starts_of_the_molecule": 20, "channels_ranked_by_the_learned_potential": 4, "saddles_sought": 0, "saddles_that_it_found": 0}, "channels": [{"reaction": "AlBrI2 → AlBrI + I", "how": "a ligand leaves the metal", "products_less_the_molecule": {"enthalpy_at_298_K_kJ_per_mol": {"ωB97M-V": 318.1, "PBE0-D3(BJ)": 316.0, "r²SCAN-D4": 312.5, "ωB97M(2)": 326.8, "CCSD(T)": 326.7, "ωB97M-V in PySCF": 317.9}, "agreement": "They agree on its sign, and span 14 kJ/mol, or 4% of ωB97M-V's.", "the_same_in_plane_waves": {"rev-vdW-DF2": 302.5, "r²SCAN+rVV10": 313.7, "optB88-vdW": 301.1, "RPBE": 281.6}, "spin–orbit_shift_within_those_kJ_per_mol (self-consistent two-component PBE0's)": -32.0, "PBE0-D3(BJ)_entropy_at_298_K_and_1_bar_J_per_mol_K": 138}, "ceiling_on_the_forward_rate_at_300_°C": {"log10_per_s_in_100_Pa_of_N2": {"ωB97M-V": -15.6, "PBE0-D3(BJ)": -15.5, "r²SCAN-D4": -15.1, "ωB97M(2)": -16.4, "CCSD(T)": -16.3}, "in_ωB97M-V": {"at_high_pressure": {"log10_per_s": -12.1, "Arrhenius_energy_kJ_per_mol": 318, "log10_of_the_prefactor_per_s": 16.9}, "log10_of_the_share_of_10_Pa_of_this_reactant_that_this_step_alone_would_split_at_equilibrium": -8.8}}}, {"reaction": "AlBrI2 → AlI2 + Br", "how": "a ligand leaves the metal", "products_less_the_molecule": {"enthalpy_at_298_K_kJ_per_mol": {"ωB97M-V": 395.3, "PBE0-D3(BJ)": 388.3, "r²SCAN-D4": 390.9, "ωB97M(2)": 401.5, "CCSD(T)": 401.1, "ωB97M-V in PySCF": 398.2}, "agreement": "They agree on its sign, and span 13 kJ/mol, or 3% of ωB97M-V's.", "the_same_in_plane_waves": {"rev-vdW-DF2": 377.5, "r²SCAN+rVV10": 392.6, "optB88-vdW": 376.0, "RPBE": 355.2}, "spin–orbit_shift_within_those_kJ_per_mol (self-consistent two-component PBE0's)": -16.3, "PBE0-D3(BJ)_entropy_at_298_K_and_1_bar_J_per_mol_K": 133}, "ceiling_on_the_forward_rate_at_300_°C": {"log10_per_s_in_100_Pa_of_N2": {"ωB97M-V": -22.2, "PBE0-D3(BJ)": -21.6, "r²SCAN-D4": -21.8, "ωB97M(2)": -22.7, "CCSD(T)": -22.7}, "in_ωB97M-V": {"at_high_pressure": {"log10_per_s": -19.3, "Arrhenius_energy_kJ_per_mol": 395, "log10_of_the_prefactor_per_s": 16.7}, "log10_of_the_share_of_10_Pa_of_this_reactant_that_this_step_alone_would_split_at_equilibrium": -12.5}}}], "these_channels_together": {"conditions": "10 Pa of the vapour in 100 Pa of N2. In ωB97M-V at 300 °C the fastest is AlBrI2 → AlBrI + I, which has only a ceiling. It's for single molecules, with no oligomer counted.", "fastest_of_them_at_300_°C": "the same in every method", "log10_of_the_ceiling_on_the_forward_rate_per_s": {"100 °C": {"ωB97M-V": -30.4, "PBE0-D3(BJ)": -30.1, "r²SCAN-D4": -29.7, "ωB97M(2)": -31.6, "CCSD(T)": -31.6}, "200 °C": {"ωB97M-V": -21.4, "PBE0-D3(BJ)": -21.2, "r²SCAN-D4": -20.8, "ωB97M(2)": -22.3, "CCSD(T)": -22.3}, "300 °C": {"ωB97M-V": -15.6, "PBE0-D3(BJ)": -15.5, "r²SCAN-D4": -15.1, "ωB97M(2)": -16.4, "CCSD(T)": -16.3}, "400 °C": {"ωB97M-V": -11.6, "PBE0-D3(BJ)": -11.5, "r²SCAN-D4": -11.2, "ωB97M(2)": -12.2, "CCSD(T)": -12.2}}, "spread_across_methods_in_powers_of_ten": {"100 °C": 1.9, "200 °C": 1.5, "300 °C": 1.2, "400 °C": 1.0}, "°C_at_which_the_ceiling_on_the_forward_rate_reaches_0.01_per_s": {"ωB97M-V": "over 800", "PBE0-D3(BJ)": "over 800", "r²SCAN-D4": "over 800", "ωB97M(2)": "over 800", "CCSD(T)": "over 800"}, "°C_at_which_AlBrI2 → AlBrI + I_alone_would_split_1%_of_10_Pa_of_its_reactant_at_equilibrium": {"ωB97M-V": "over 800", "PBE0-D3(BJ)": 800, "r²SCAN-D4": 785, "ωB97M(2)": "over 800", "CCSD(T)": "over 800"}}, "species": [{"species": "AlBrI2", "spin_in_ωB97M-V": "singlet", "in_PBE0-D3(BJ)": {"ligands": [{"ligand": "Br", "count": 1, "distances_Å": {"Al–Br": [2.231]}, "summed_bond_order": 1.01, "intrinsic_charge_e": -0.27}, {"ligand": "I", "count": 2, "distances_Å": {"Al–I": [2.447]}, "summed_bond_order": 1.11, "intrinsic_charge_e": -0.16}], "centre's_charge_e": {"intrinsic": 0.59, "Bader": 2.21}, "dipole_moment_D": 0.34, "highest_filled_level_eV": -7.9, "orbital_gap_eV": 6.03, "zero_point_energy_kJ_per_mol": 8.3, "entropy_at_298_K_J_per_mol_K": 368, "atoms_Å": "Al 0.000 0.000 0.000; Br 0.703 1.431 1.561; I -2.352 0.001 -0.676; I 1.589 -1.556 -1.022"}}, {"species": "AlBrI", "spin_in_ωB97M-V": "doublet", "in_PBE0-D3(BJ)": {"ligands": [{"ligand": "Br", "count": 1, "distances_Å": {"Al–Br": [2.264]}, "summed_bond_order": 1.07, "intrinsic_charge_e": -0.28}, {"ligand": "I", "count": 1, "distances_Å": {"Al–I": [2.492]}, "summed_bond_order": 1.17, "intrinsic_charge_e": -0.17}], "centre's_charge_e": {"intrinsic": 0.46, "Bader": 1.49}, "atoms_Å": "Al 0.000 0.000 0.000; Br 1.167 1.065 1.621; I 0.396 -2.427 -0.406"}}, {"species": "I", "spin_in_ωB97M-V": "doublet"}, {"species": "AlI2", "spin_in_ωB97M-V": "doublet", "in_PBE0-D3(BJ)": {"ligands": [{"ligand": "I", "count": 2, "distances_Å": {"Al–I": [2.493]}, "summed_bond_order": 1.17, "intrinsic_charge_e": -0.17}], "centre's_charge_e": {"intrinsic": 0.34, "Bader": 1.42}, "atoms_Å": "Al 0.000 0.000 0.000; I 1.438 1.149 1.682; I 0.292 -2.440 -0.414"}}, {"species": "Br", "spin_in_ωB97M-V": "doublet"}], "relaxed_again_in_plane_waves": {"method": "From the same search, relaxed in rev-vdW-DF2 with the spin held, and with vibrations by finite differences. Its entropy is harmonic, at 1 bar, with softer modes raised to 50 cm⁻¹.", "species": [{"species": "AlBrI2", "in_rev-vdW-DF2": {"spin": "singlet", "entropy_at_298_K_J_per_mol_K": 377, "wavenumbers_cm⁻¹_(imaginary_as_negative)": "65 74 144 174 420 459"}}]}, "run_times": ["search over shapes, conformers and spins, with the learned potential OrbMol-v2, 3 runs (3 to 4 atoms): 8 to 16 s each on 4 vCPUs (AMD EPYC, Intel Xeon).", "rev-vdW-DF2 relaxations and vibrations in plane waves, in our DFT code (4 atoms): 418 s on 8 vCPUs (AMD EPYC).", "single points in four functionals in plane waves, in our DFT code, 6 runs (1 to 4 atoms): 67 to 297 s each on 8 vCPUs (AMD EPYC).", "PBE0-D3(BJ) relaxations and vibrations, in our DFT code, 5 runs (1 to 4 atoms): 6 to 340 s each on 4 vCPUs (AMD EPYC).", "single points in four functionals, with PBE0's charges and bond orders, in our DFT code, 5 runs (1 to 4 atoms): 5 to 62 s each on 4 vCPUs (AMD EPYC).", "survey of the ways to fall apart, with the learned potential OrbMol-v2 (4 atoms): 46 s on 4 vCPUs (AMD EPYC).", "PBE0 single points without and with spin–orbit coupling, in our DFT code, 5 runs (1 to 4 atoms): 3 to 32 s each on 4 vCPUs (AMD EPYC).", "CCSD(T) in a triple-zeta basis, and MP2 in a quadruple-zeta one, in our DFT code (4 atoms): 17 s on 16 vCPUs (AMD EPYC).", "CCSD(T) in a triple-zeta basis, and MP2 in a quadruple-zeta one, in our DFT code, 2 runs (3 atoms): 17 to 29 s each on 8 vCPUs (AMD EPYC).", "CCSD(T) in a triple-zeta basis, and MP2 in a quadruple-zeta one, in our DFT code, 2 runs (1 atoms): 4 to 5 s each on 4 vCPUs (AMD EPYC)."]}